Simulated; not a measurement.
{"formula": "Cs2CuNbS4", "space_group": "Fddd", "property": "spin–orbit splittings at the band edges", "method": {"name": "r²SCAN with spin–orbit coupling", "program": "dft", "known_error": "In our tests on 11 semiconductors with no atom heavier than tellurium, r²SCAN's split-off energies were typically 5% under the measured ones (in Carrier and Wei, arXiv:cond-mat/0403409), while its gaps are usually too narrow, and its spin splittings have had only one test against measurement (Sakano et al., arXiv:1205.3005)."}, "notes": ["The bands, and so the gap, were made self-consistent with spin–orbit coupling, with no atom moved.", "The crystal has an inversion, which with time reversal keeps every level twofold, so no band's spins are split.", "Coordinates of k are in the reciprocal axes of the conventional cell.", "The remaining notes are on the crystal's structure and ground state.", "r²SCAN+rVV10 puts Cu's and Ag's filled d levels too high, so such a compound's gap is typically 0.6 to 1.1 eV too narrow, and can close."], "structure": {"origin_choice": 2, "cell": {"a": 5.589, "b": 13.998, "c": 24.602}, "sites": [["Cs", "16g", 0.125, 0.125, 0.4475], ["Cu", "8a", 0.125, 0.125, 0.125], ["Nb", "8b", 0.125, 0.125, 0.625], ["S", "32h", 0.1205, 0.2819, 0.9274]], "relaxed_in": "r²SCAN+rVV10", "starting_structure": "a calculated one, made by putting other elements into a structure from the Materials Project or the Crystallography Open Database and relaxing it with the learned potential PET-OMat"}, "values": {"r²SCAN_gap_without_the_coupling_eV": 2.19, "r²SCAN_gap_with_the_coupling_eV": 2.18, "valence_top_at": "near k = (0.56, 0.02, 0.15)", "conduction_bottom_at": "Γ", "valence_spin_splitting_meV": 0, "valence_spin_splitting_coefficient_α_eV_Å": 0, "conduction_spin_splitting_meV": 0, "conduction_spin_splitting_coefficient_α_eV_Å": 0}, "ground_state": {"method": "r²SCAN+rVV10", "program": "dft", "energy_above_hull_meV_per_atom": 0, "magnetic_order": "none"}, "notes_on_the_results": {"notes": ["Without the coupling, neither edge is a threefold level that lies clear of the other bands, so no split-off energy is given."]}, "run_times": {"this_property": ["r²SCAN single point, 2 runs (16 atoms): 11 s (20 k-points) and 24 s (80 k-points) on 4 vCPUs (AMD EPYC).", "r²SCAN single point with band energies (16 atoms, 20 k-points, bands at 64 k-points): 13 s on 16 vCPUs (AMD EPYC).", "r²SCAN single point with band energies (16 atoms, 20 k-points, bands at 19 k-points): 17 s on 4 vCPUs (AMD EPYC).", "r²SCAN+SOC single point with band energies (16 atoms, 20 k-points, with a search for the band edges over many further k-points): 28 s on 16 vCPUs (AMD EPYC).", "Together these used 14 vCPU-minutes."]}}